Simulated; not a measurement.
{"formula": "K2SiO2(OH)2·5H2O", "space_group": "P2_1", "property": "relaxed structure and formation energy", "method": {"name": "r²SCAN+rVV10", "program": "dft", "known_error": "On layered crystals in our tests, it missed measured formation enthalpies by 0.08 eV per atom and volumes by 1.9% on average. Its competing phases and elements may have used any of our builds. Put on one zero, their energies agreed within 0.13 meV per atom in nine of ten, but about one magnetic run in fifty ended in another state."}, "notes": ["The hull is built from a list of measured and predicted phases of these elements, in the same method. Most of those were relaxed by a learned potential and then loosely by DFT, which in a few left the potential's cell as it was.", "The formation energy leaves out zero-point energy, which matters with so much hydrogen.", "A label such as K1 counts that element's sites, in the structure's order.", "Our list of phases has no other structure of this formula, so none was compared.", "The gap in r²SCAN+rVV10 is typically 20 to 30% too narrow, by our tests."], "values": {"formation_energy_eV_per_atom": -1.47, "energy_above_hull_meV_per_atom": 0, "cohesive_energy_eV_per_atom": 3.98, "band_gap_eV": 5.28, "gap_is_direct": false, "least_direct_gap_eV": 5.41, "density_g_per_cm3": 1.92, "volume_Å3_per_atom": 9.45, "magnetic_order": "none", "dimensions_of_bonding": 2, "is_polar": true, "nearest_neighbours_Å": {"H–O": 0.97, "Si–O": 1.61, "K–O": 2.63}, "neighbours": {"K1": "7 O at 2.67 to 3.21 Å [1 more O at 3.44 Å]", "K2": "7 O (6 at 2.63 to 2.87 and 1 at 3.27 Å) [1 more O at 3.48 Å]", "H1, H2, H3, H5, H6 and H8": "1 O at 0.99 to 1.01 Å, facing 1 O at 1.56 to 1.74 Å (O–H···O 169 to 174°)", "H4, H7, H9, H10, H11 and H12": "1 O at 0.97 to 0.98 Å, facing 1 O at 1.81 to 1.88 Å (O–H···O 162 to 174°)", "Si": "4 O at 1.61 to 1.67 Å [SiO₄ tetrahedron, angles 106 to 116°]", "O1, O5 and O9": "2 H at 0.97 to 0.99 Å (106 to 110° apart) and 2 K at 2.65 to 2.87 Å (K–O–K 78 to 85°)", "O2": "2 H at 0.98 and 0.99 Å (109° apart) and 1 K at 2.77 Å", "O3": "1 Si at 1.61 Å", "O4": "1 H at 0.98 Å, 1 Si at 1.67 Å and 2 K at 2.67 and 2.74 Å", "O6": "1 H at 1.01 Å, 1 Si at 1.66 Å and 2 K at 2.69 and 3.21 Å", "O7": "1 H at 1.56 Å (bonded to another atom) and 1 Si at 1.62 Å", "O8": "2 H at 0.98 Å (104° apart) and 3 K (1 at 2.63, 1 at 2.76 and 1 at 3.27 Å, the nearest two 94° apart)"}, "shortest_distances_of_other_pairs_Å": {"K–K": 3.61, "K–Si": 3.64}, "lowest_mixture_of_other_formulas": [{"formula": "KOH·4H2O", "space_group": "P2_1/c", "share_of_atoms": 0.625, "formation_energy_eV_per_atom": -1.183, "structure_is_from": "the Materials Project"}, {"formula": "KHSiO3", "space_group": "Cmce", "share_of_atoms": 0.25, "formation_energy_eV_per_atom": -2.377, "structure_is_from": "the Materials Project"}, {"formula": "H2O", "space_group": "R-3", "share_of_atoms": 0.125, "formation_energy_eV_per_atom": -1.067, "structure_is_from": "the Materials Project"}], "energy_above_that_mixture_meV_per_atom": -3}, "structure": {"cell": {"a": 6.567, "b": 5.892, "c": 11.804, "beta": 96.86}, "sites": [["K", "2a", 0.061, 0, 0.1393], ["K", "2a", 0.3988, 0.8875, 0.3973], ["H", "2a", 0.0754, 0.4928, 0.6175], ["H", "2a", 0.0748, 0.7383, 0.6731], ["H", "2a", 0.044, 0.5243, 0.2415], ["H", "2a", 0.122, 0.1994, 0.5129], ["H", "2a", 0.1893, 0.1371, 0.6449], ["H", "2a", 0.2622, 0.5316, 0.1894], ["H", "2a", 0.3129, 0.677, 0.0149], ["H", "2a", 0.3303, 0.2926, 1.0001], ["H", "2a", 0.4071, 0.8695, 0.6705], ["H", "2a", 0.4236, 0.4113, 0.852], ["H", "2a", 0.3635, 0.4078, 0.3421], ["H", "2a", 0.4733, 0.1477, 0.1627], ["Si", "2a", 0.3201, 0.9682, 0.8836], ["O", "2a", 0.014, 0.1238, 0.37], ["O", "2a", 0.1942, 0.2546, 0.5853], ["O", "2a", 0.205, 0.9414, 0.756], ["O", "2a", 0.2211, 0.7778, 0.9663], ["O", "2a", 0.1853, 0.5864, 0.2514], ["O", "2a", 0.2564, 0.2222, 0.9284], ["O", "2a", 0.434, 0.4353, 0.1029], ["O", "2a", 0.5105, 0.8435, 0.6181], ["O", "2a", 0.4759, -0.0105, 0.1883]], "relaxed_in": "r²SCAN+rVV10", "before_relaxation": {"source": "a guess, made by putting other elements into another crystal's structure, and relaxing or resizing it with learned potentials", "space_group": "P2_1", "cell": {"a": 6.602, "b": 6.135, "c": 11.874, "beta": 101.77}, "sites": [["K", "2a", 0.067, 0, 0.1331], ["K", "2a", 0.4324, 0.9284, 0.3904], ["H", "2a", 0.049, 0.5144, 0.6227], ["H", "2a", 0.0496, 0.7516, 0.6791], ["H", "2a", 0.083, 0.5414, 0.2498], ["H", "2a", 0.1161, 0.2253, 0.5105], ["H", "2a", 0.1666, 0.1701, 0.6443], ["H", "2a", 0.285, 0.5404, 0.1918], ["H", "2a", 0.3099, 0.7162, 0.0086], ["H", "2a", 0.3333, 0.3023, 0.9975], ["H", "2a", 0.3525, 0.8917, 0.6604], ["H", "2a", 0.4204, 0.4463, 0.8551], ["H", "2a", 0.4206, 0.4307, 0.3478], ["H", "2a", 0.4805, 0.1766, 0.1572], ["Si", "2a", 0.3091, 0.9903, 0.8776], ["O", "2a", 0.041, 0.1344, 0.3608], ["O", "2a", 0.1695, 0.2868, 0.5869], ["O", "2a", 0.1792, 0.9696, 0.7479], ["O", "2a", 0.211, 0.8067, 0.9567], ["O", "2a", 0.223, 0.6004, 0.2545], ["O", "2a", 0.255, 0.2349, 0.924], ["O", "2a", 0.4444, 0.4499, 0.1023], ["O", "2a", 0.4532, 0.8601, 0.6116], ["O", "2a", 0.4818, 0.0227, 0.1809]]}}, "notes_on_the_results": {"notes": ["DFT reaches this structure both by itself and after a learned potential has taken the relaxation's first steps. No distortion of lower symmetry was looked for, except any that an order of spins or orbitals brings, so the crystal may be unstable against one.", "The strongest bonds, judged by their lengths, form layers, and the shortest contact between those is H–O at 1.56 Å. Between atoms other than H it is O–O at 2.57 Å.", "The formation energy is relative to bcc K, H₂ molecules, diamond Si and O₂ molecules.", "The relaxed crystal is itself among the listed phases, one built by analogy with a form of Na₂H₁₂SiO₉.", "No moments survive from a start with parallel spins.", "The band gap is indirect, from the zone-boundary point k = (0.5, 0, 0) to Γ. The least direct gap lies at Γ. Here k is in the reciprocal axes of the conventional cell."]}, "run_times": {"relaxation_and_ground_state": ["The learned potential PET-MAD, first guess at the structure, which DFT may not use (48 atoms): 24 s on 4 vCPUs (Intel Xeon).", "r²SCAN+rVV10 single point, 2 runs (48 atoms, 24 k-points, spin-polarised): 16 to 20 s each on 16 vCPUs (Intel Xeon).", "r²SCAN+rVV10 relaxation, 3 runs (48 atoms): from 14 s (12 k-points, 8 steps) to 35 s (100 k-points, 2 steps) on 16 vCPUs (AMD EPYC), summing to 82 s.", "r²SCAN+rVV10 single point with band energies, 2 runs (48 atoms, 24 k-points): 16 s (bands at 25 k-points) and 94 s (bands at 77 k-points) on 16 vCPUs.", "Together these used 62 vCPU-minutes."]}}